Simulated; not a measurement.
{"formula": "MgAl2", "space_group": "P6_3/mmc", "property": "electric field gradients and quadrupole couplings", "method": {"name": "r²SCAN", "program": "dft", "known_error": "In our tests on 74 crystals, 83 quadrupole couplings of various elements lay typically 10% from the measured ones, and within 25% four times in five, though small ones can be far off."}, "notes": ["The gradients are for atoms at rest. Vzz is the tensor's principal value of largest size. A coupling is the size of eQVzz/h, for the isotope's tabulated quadrupole moment Q (Stone, IAEA, INDC(NDS)-0833, 2021). A site's number counts its element's sites in the structure's order."], "caution": "Some of these results are doubtful; see the notes after them.", "structure": {"cell": {"a": 5.406, "c": 17.423}, "sites": [["Mg", "4e", 0, 0, 0.0923], ["Mg", "4f", "1/3", "2/3", 0.1567], ["Al", "4f", "1/3", "2/3", 0.6264], ["Al", "6g", 0.5, 0, 0], ["Al", "6h", 0.8373, 0.6746, 0.25]], "relaxed_in": "r²SCAN", "starting_structure": "a calculated one from the Open Quantum Materials Database"}, "values": {"sites": {"Mg1": {"Vzz_1e21_V_per_m2": -0.09, "asymmetry": 0.0, "isotope": "25Mg", "quadrupole_coupling_size_MHz": 0.445, "highest_NQR_line_MHz": 0.133}, "Mg2": {"Vzz_1e21_V_per_m2": -0.05, "asymmetry": 0.0, "isotope": "25Mg", "quadrupole_coupling_size_MHz": 0.255, "highest_NQR_line_MHz": 0.076}, "Al1": {"Vzz_1e21_V_per_m2": -0.96, "asymmetry": 0.0, "Vzz_axis": "along c", "isotope": "27Al", "quadrupole_coupling_size_MHz": 3.42, "highest_NQR_line_MHz": 1.02}, "Al2": {"Vzz_1e21_V_per_m2": -0.74, "asymmetry": 0.17, "Vzz_axis": "at 32° to its shortest bond (to Al)", "isotope": "27Al", "quadrupole_coupling_size_MHz": 2.63, "highest_NQR_line_MHz": 0.786}, "Al3": {"Vzz_1e21_V_per_m2": -0.7, "asymmetry": 0.39, "Vzz_axis": "at right angles to c", "isotope": "27Al", "quadrupole_coupling_size_MHz": 2.48, "highest_NQR_line_MHz": 0.724}}}, "ground_state": {"method": "r²SCAN", "program": "dft", "energy_above_hull_meV_per_atom": 0, "magnetic_order": "none"}, "notes_on_the_results": {"notes": ["At Al1, a coarser mesh of k-points changes the gradient by 6%.", "At Al2, a coarser mesh of k-points changes the gradient by 9%.", "At Al3, a coarser mesh of k-points changes the gradient by 11%.", "By Löwdin's projections, Al1's p orbital along the axis of Vzz holds 0.71 electrons, and the two across it 0.93 each on average; Al2's p orbital along the axis of Vzz holds 0.70 electrons, and the two across it 0.93 each on average; Al3's p orbital along the axis of Vzz holds 0.73 electrons, and the two across it 0.92 each on average. These counts move charge from anions to cations, so they compare only between sites with like neighbours, and to about 0.03 electron. In our tests such counts followed large changes of a gradient, but not always those of about 10%.", "At Mg1 and Mg2, a coarser mesh of k-points may change the gradient by up to a quarter, or by 0.04 × 10²¹ V/m² where it is small."]}, "run_times": {"this_property": ["r²SCAN single point with electric field gradients, 2 runs (24 atoms): 7 s (243 k-points) and 13 s (576 k-points) on 16 vCPUs (Intel Xeon).", "r²SCAN single point (24 atoms, 243 k-points): 5 s on 16 vCPUs (AMD EPYC).", "Together these used 6.7 vCPU-minutes."]}}